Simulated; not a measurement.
{"formula": "AgNiF4", "space_group": "Cmmm", "property": "magnetic ground state among collinear orders", "method": {"name": "r²SCAN+U (U = 2.4 eV on Ni)", "program": "dft", "known_error": "On oxides and halides with a U in our tests, it told rightly whether a magnet has a net moment or is an antiferromagnet in 158 of 184, missed measured ordered moments by 0.3 μB on average, and gave an order to 10 of 11 that really have none. Its competing phases and elements may have used any of our builds. Put on one zero, their energies agreed within 0.13 meV per atom in nine of ten, but about one magnetic run in fifty ended in another state."}, "notes": ["The moments are spins alone, and a site's is that within a sphere whose radius is about 0.4 of its atom's shortest bond.", "A label such as F1 counts that element's sites, in the structure's order.", "The polarisation is averaged over about 0.1 eV."], "caution": "Some of these results are doubtful; see the notes after them.", "values": {"magnetic_order": "ferrimagnetic", "kind_of_order_is_decided_in_this_method": true, "net_moment_μB_per_formula_unit": 1.0, "magnetisation_T": 0.15, "site_moments_μB": {"Ag": -0.54, "Ni": 1.67, "F1": -0.05, "F2": -0.05}, "spin_polarisation_at_fermi_level_percent": 100, "whole_band_gap_of_the_insulating_spin_eV": 3.85, "list_of_orders": [{"order": "the ground state's order (spins opposed in none of the Ag–Ag pairs at 3.30 Å, all of the Ag–Ni pairs at 3.73 Å, all at 3.86 Å and none of the Ag–Ag pairs at 4.84 Å)", "energy_meV_per_magnetic_atom": -47}, {"order": "spins opposed in half of the Ag–Ag pairs at 3.30 Å, 3/4 of the Ag–Ni pairs at 3.73 Å, 3/4 at 3.86 Å and none of the Ag–Ag pairs at 4.84 Å", "energy_meV_per_magnetic_atom": -38}, {"order": "spins opposed in all of the Ag–Ag pairs at 3.30 Å, half of the Ag–Ni pairs at 3.73 Å, half at 3.86 Å and half of the Ag–Ag pairs at 4.84 Å", "energy_meV_per_magnetic_atom": -34}, {"order": "parallel spins", "energy_meV_per_magnetic_atom": 0}]}, "structure": {"cell": {"a": 6.764, "b": 7.072, "c": 3.21}, "sites": [["Ag", "2a", 0, 0, 0], ["Ni", "2c", 0.5, 0, 0.5], ["F", "4g", 0.3119, 0, 0], ["F", "4j", 0, 0.2279, 0.5]], "relaxed_in": "r²SCAN+U (U = 2.4 eV on Ni)", "starting_structure": "a calculated one from the Open Quantum Materials Database"}, "ground_state": {"method": "r²SCAN+U", "program": "dft", "energy_above_hull_meV_per_atom": 68}, "notes_on_the_results": {"notes": ["By their coarse meshes of k-points, the list's energies can be several meV off.", "Another structure of this formula, one from Alexandria in space group P2_1/c, lies 45 meV per atom below the crystal.", "Spins are parallel out to 3.21 Å, and opposed in all of the Ag–Ni pairs at 3.74 Å and in all at 3.88 Å.", "This is the lowest state found from 11 collinear starts. The list's distances and energies, per Ag or Ni atom, are from rougher runs with fewer k-points, on the structure relaxed from parallel spins. With the two compared states relaxed and with the full k-points, this state lies 54 meV per Ag or Ni atom below parallel spins. The list leaves out further states, from −31 up.", "The electrons with a U may settle in several states, and this is the lowest that a search found in this cell.", "It is a half-metal, with its gap in the minority spin.", "The crystal comes out as a metal with its U, which suits insulators: a U favours moments, and an order of charges or orbitals that would open a gap can be missed."]}}